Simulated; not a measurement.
{"formula": "LaSi3", "space_group": "Cmcm", "property": "optical response and colour of a metal", "method": {"name": "r²SCAN", "program": "dft", "known_error": "In our tests on 21 metals, its reflectance near 633 nm missed the measured one by 4 percentage points in the median, but by 19 to 28 in copper, TiN and AuAl₂, and in an earlier test by 38 in VN."}, "notes": ["The spectrum is that of independent particles, without local fields or spin–orbit coupling. The free electrons' damping isn't calculated, but taken as 0.1 eV. The transitions between bands are smeared by 0.1 eV, and their lifetimes, which would smooth peaks and dips, are left out.", "r²SCAN misplaces the f levels of La, so the transitions from or to them are unreliable.", "The lowest plasmon is taken as the first energy at which ε₁ rises through zero with an ε₂ under 2, or under 5 if that zero is sharp. The strongest peak of energy loss can lie far higher. Over 8 eV ε₁ often grazes zero, so the plasmon can be many eV wide, and another zero could have counted. Its energy hasn't been tested against measurement."], "caution": "The crystal's structure or ground state is in some doubt; see the notes after the results.", "values": {"unscreened_plasma_energy_of_free_electrons_eV": 4.92, "least_unscreened_plasma_energy_over_polarisations_eV": 1.82, "polarisation_of_plasmon_and_onset": "along c", "lowest_plasmon_eV": 14.51, "interband_onset_eV": null, "reflectance_percent": {"450 nm": 52, "550 nm": 57, "633 nm": 57, "650 nm": 58}, "permittivity_at_633_nm": {"ε1": -3.8, "ε2": 17}, "interband_ε2": {"0.5 eV": 59, "0.75 eV": 37, "1 eV": 34, "1.25 eV": 25, "1.5 eV": 21, "2 eV": 16, "3 eV": 12, "5 eV": 10}, "plasmonic_quality_−ε1/ε2_at_633_nm": 0.23, "colour_CIELAB": {"L*": 80, "a*": -1, "b*": 4, "C*": 4}, "sunlight_absorbed_by_an_opaque_piece_percent": 39, "daylight_through_a_10_nm_film_percent": 25, "width_of_hyperbolic_range_eV": 0.0, "absorption_of_a_small_sphere_in_water_um2_per_um3": {"400 to 700 nm": 15, "700 to 1350 nm": 4.1}, "mean_interband_ε2_from_800_to_2500_nm": 33}, "structure": {"cell": {"a": 3.921, "b": 22.791, "c": 3.847}, "sites": [["La", "4c", 0, 0.09, 0.25], ["Si", "4c", 0, 0.4713, 0.25], ["Si", "4c", 0, 0.6975, 0.25], ["Si", "4c", 0, 0.8003, 0.25]], "relaxed_in": "r²SCAN", "starting_structure": "a guess, made by putting other elements into a known structure and scaling its cell"}, "ground_state": {"method": "r²SCAN", "program": "dft", "energy_above_hull_meV_per_atom": 221, "magnetic_order": "none"}, "notes_on_the_results": {"notes": ["A reflectance is a flat surface's at normal incidence, and the colour is that of its mirror reflection in daylight. They and ε are means over polarisations. The film is free-standing, and the sunlight is AM1.5G. The sphere is far smaller than the wavelength, and a value for a range is a mean over photon energy.", "The crystal is so anisotropic that the film is calculated from the whole tensor of ε, and not from its mean. The film's value is the daylight that passes through flat grains which are much wider than the wavelength, averaged over all their orientations, for unpolarised light that falls face on. A single crystal 10 nm thick would pass 22 to 29%, depending on its orientation. A film whose grains are far smaller than its thickness would pass 26%, by Bruggeman's effective medium. We haven't tested either model of the grains against a measured film, and grains of a size between them can give a value outside both.", "The free electrons' plasma energy is 4.92 eV (5.7 along a, 1.8 along b and 6.1 along c). The plasmon is given for light polarised along c, where the crystal conducts best. With the transitions between bands, the lowest plasmon lies at 14.51 eV, where that polarisation's ε₁ rises through zero and ε₂, with the free electrons' part, is 0.23.", "Up to 8 eV, the mean ε₂ of the transitions between bands has a local peak of 15 at 3.8 eV. For light polarised along c, the ε₂ of the transitions between bands is already over 1 at 0.3 eV, the lowest energy that is looked at, so no onset is given. A clear window, in which it stays under 1 just above the plasmon, is looked for only where the plasmon lies under 5 eV.", "At 633 nm, by axis, ε is −9.1 + 16i along a, 9.5 + 13i along b and −12 + 21i along c. Depending on the polarisation, it reflects 64% along a, 41% along b and 67% along c, a contrast of 26 points.", "The absorption of a small sphere of it in water has no strong, clear peak between 0.5 and 5 eV, but rises to 56 μm² per μm³ by 5 eV. The sphere's plasmon needs ε₁ near −3.5 and a small ε₂.", "From 0.34 eV to 4.48 eV, ε₁ is negative for one polarisation and positive for another. But to count as hyperbolic it has to be larger in size than ε₂ in both, and no such range is 0.05 eV wide. Within that stretch it comes nearest at 1.56 eV, where ε is −18 + 20i along a, 12 + 14i along b and −17 + 28i along c.", "The remaining notes are on the crystal's structure and ground state.", "The crystal's relaxation moved far from the starting structure.", "Another structure of this formula, one built by analogy with a form of PmSi₃, in space group P6_3/mmc, lies 78 meV per atom below the crystal."]}, "run_times": {"this_property": ["r²SCAN single point with independent-particle optics (8 atoms, 336 k-points, 84-point k-mesh for the optics, 98 bands, k·p interpolation between the k-points): 60 s on 4 vCPUs (AMD EPYC)."]}}